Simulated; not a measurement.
{"film": "amorphous In–Zn oxide (In:Zn = 1:5)", "defect": "an oxygen vacancy", "method": "Plane-wave PAW DFT in VASP 6.6.1, with the potentials In_d, Ga_d_GW, Zn, O and H, at 450 eV, in a periodic amorphous cell of about 72 metal atoms, made self-consistent at the one k-point (¼, ¼, ¼). Each run begins with a rough one in PBEsol, which in a charged cell gives a BRMIX warning, as it starts from neutral atoms. Every run is a single point at a structure that r²SCAN relaxed in our DFT code, in a cell that a learned potential had quenched. A defect's structure is a minimum from a search about one site. It needn't be the lowest there, nor its charge the stable one. The cell has one defect for about 100 O, and a uniform background cancels any charge. Its O are matched to the perfect film's by the least movement, which also names any vacant site, and a distance from the defect is from the nearest of that site and its H. The O K edge is the absorption of X-rays by one O's 1s electron, in the dipole approximation, as the mean of three polarisations. The cell is made self-consistent, without spin, with a whole 1s electron or half of one taken from that O and from the cell, in the meta-GGA r²SCAN or LAK. With that density held, the empty levels are found at four special k-points. A line's energy is its level, plus the cost in total energy of the whole hole in the same functional, plus one constant for each method, which puts crystalline ZnO's highest peak at 537.6 eV, the median of seven published spectra, which span 1.1 eV. Lines are Gaussians, 1 eV wide at half height, and there are no vibrations or excitations of a second electron. Everything is for 528 to 548 eV. The edge is where the cross-section first reaches 0.25 Mb, the mean energy is weighted by it, and a peak is a maximum that stands out by 3% of the highest. An initial-state shift is the depth of r²SCAN's 1s level with no hole, less the mean in the perfect cell. For that, the levels of the half of the atoms that lie furthest from the defect are aligned with the perfect cell's. The O is the hydroxyl's, or at a vacancy the one within 4 Å whose level the vacancy changes most, up or down. It's compared with the O at the same site of the perfect film. A film's spectrum would be the mean over all its O. In, Ga and Zn count as bonded to O within 2.65, 2.35 and 2.5 Å, and to H within 2.45, 2.2 and 2.25, and H to O within 1.3. Sites with no such form, which can be most of them, give no value. Two sites that lead to one form count once, and a quantity is over those that have it in all its methods.", "film's_making": "The film is modelled by 6 cubic, periodic and stoichiometric cells of 150 atoms, with no surface and no hydrogen of their own. A learned potential cooled each from a melt, at 30 K/ps from 1,900 to 700 K, at no pressure. Most compositions were cooled more slowly, but those like this one then tend to crystallise. 2 more of this film's cells were dropped for beginning to crystallise. r²SCAN relaxed the cells to zero pressure, though a cube keeps a shear stress of about 1 GPa, and aged them: it put a vacancy (neutral, and +2) or a proton at each O, or a hydride beside each metal atom, relaxed, undid that and relaxed again, and kept any form that was over 0.04 eV lower with no O–O or metal–metal bond. A wider search can still find lower ones. A sputtered or ALD film isn't made so, and its structure may differ.", "known_errors": "At three sites in r²SCAN with a whole hole, a 3×3×3 mesh in place of the four k-points changed the cross-section by 1% on average, and moved the edge and peaks by at most 0.1 eV, though a faint peak can come or go. No larger cell was tried, and no second code has repeated a spectrum.", "lab_check": "Six measured peaks of crystalline β-Ga₂O₃, In₂O₃ and Mg(OH)₂ were compared with our nearest ones. On the scale that we had fixed beforehand, from the highest peaks of ZnO and MgO, r²SCAN's with a whole hole were 1.0 eV off on average, or 30% of the peaks' spacing, which misses our bar of 15%. That matched different peaks of MgO, so after seeing the spectra we set the scale here on ZnO alone. On it the miss is 0.5 eV (15%) with a whole hole in either functional, which is no fresh test. Half a hole does as well on the oxides, but gives no separate first peak in the hydroxide. The heights weren't checked, and we found no measured spectrum of a film like these or of a defect.", "summary_of": "O K edges", "density_g/cm³": 5.92, "cells": 6, "the change from the perfect film in the edge of the most changed O within 4 Å at charge +2, in eV": {"values": 25, "how_many_of_those_are_of_a_form_that": {"leaves a lasting rearrangement of the film": 9, "lies over another that a wider search found at its site": 2, "relaxes to another structure in HSE06": 1}, "mean": {"r²SCAN, whole hole": -0.13, "r²SCAN, half a hole": -0.2, "LAK, whole hole": -0.16}, "standard_deviation": {"r²SCAN, whole hole": 0.44, "r²SCAN, half a hole": 0.51}, "least": {"r²SCAN, whole hole": -1.79, "r²SCAN, half a hole": -2.14, "LAK, whole hole": -1.86}, "most": {"r²SCAN, half a hole": 0.5}, "mean_by_the_atom's_neighbours,_or_for_a_hydroxyl's_H_by_its_O's": {"In2Zn2 (3 values)": {"r²SCAN, whole hole": -0.14, "r²SCAN, half a hole": -0.2, "LAK, whole hole": -0.09}, "InZn3 (11 values)": {"r²SCAN, half a hole": -0.46, "LAK, whole hole": -0.4}, "Zn4 (9 values)": {"r²SCAN, whole hole": 0.14, "r²SCAN, half a hole": 0.09, "LAK, whole hole": 0.11}}}, "the change from the perfect film in the edge of the most changed O within 4 Å at charge 0, in eV": {"values": 24, "how_many_of_those_are_of_a_form_that": {"is shallow in r²SCAN, and may ionise in a larger cell": 10, "leaves a lasting rearrangement of the film": 3}, "mean": {"r²SCAN, whole hole": -0.24, "LAK, whole hole": -0.26}, "standard_deviation": {"r²SCAN, whole hole": 0.32, "LAK, whole hole": 0.33}, "mean_by_the_atom's_neighbours,_or_for_a_hydroxyl's_H_by_its_O's": {"InZn3 (9 values)": {"r²SCAN, whole hole": -0.25, "r²SCAN, half a hole": -0.32, "LAK, whole hole": -0.28}, "Zn4 (8 values)": {"r²SCAN, whole hole": -0.13, "r²SCAN, half a hole": -0.24, "LAK, whole hole": -0.15}}}, "the change from the perfect film in the mean energy of the most changed O within 4 Å at charge +2, in eV": {"values": 25, "how_many_of_those_are_of_a_form_that": {"leaves a lasting rearrangement of the film": 9, "lies over another that a wider search found at its site": 2, "relaxes to another structure in HSE06": 1}, "mean": {"r²SCAN, whole hole": -0.12, "r²SCAN, half a hole": -0.16, "LAK, whole hole": -0.13}, "standard_deviation": {"r²SCAN, whole hole": 0.26, "r²SCAN, half a hole": 0.28, "LAK, whole hole": 0.26}, "least": {"r²SCAN, whole hole": -0.78, "r²SCAN, half a hole": -0.81, "LAK, whole hole": -0.8}, "most": {"r²SCAN, half a hole": 0.32}, "mean_by_the_atom's_neighbours,_or_for_a_hydroxyl's_H_by_its_O's": {"In2Zn2 (3 values)": {"r²SCAN, whole hole": -0.22, "r²SCAN, half a hole": -0.27, "LAK, whole hole": -0.22}, "InZn3 (11 values)": {"r²SCAN, whole hole": -0.06, "r²SCAN, half a hole": -0.13, "LAK, whole hole": -0.08}, "Zn4 (9 values)": {"r²SCAN, whole hole": -0.08, "r²SCAN, half a hole": -0.09, "LAK, whole hole": -0.09}}}, "the change from the perfect film in the mean energy of the most changed O within 4 Å at charge 0, in eV": {"values": 24, "how_many_of_those_are_of_a_form_that": {"is shallow in r²SCAN, and may ionise in a larger cell": 10, "leaves a lasting rearrangement of the film": 3}, "mean": {"r²SCAN, whole hole": -0.05, "r²SCAN, half a hole": -0.12, "LAK, whole hole": -0.05}, "standard_deviation": {"r²SCAN, whole hole": 0.22, "r²SCAN, half a hole": 0.26, "LAK, whole hole": 0.22}, "least": {"r²SCAN, whole hole": -0.54, "r²SCAN, half a hole": -0.65, "LAK, whole hole": -0.54}, "mean_by_the_atom's_neighbours,_or_for_a_hydroxyl's_H_by_its_O's": {"InZn3 (9 values)": {"r²SCAN, whole hole": -0.05, "r²SCAN, half a hole": -0.13, "LAK, whole hole": -0.05}, "Zn4 (8 values)": {"r²SCAN, whole hole": -0.04, "r²SCAN, half a hole": -0.11, "LAK, whole hole": -0.04}}}, "the edge of the most changed O within 4 Å at charge +2, in eV": {"values": 25, "how_many_of_those_are_of_a_form_that": {"leaves a lasting rearrangement of the film": 9, "lies over another that a wider search found at its site": 2, "relaxes to another structure in HSE06": 1}, "mean": {"r²SCAN, whole hole": 531.74, "r²SCAN, half a hole": 531.49, "LAK, whole hole": 531.64}, "standard_deviation": {"r²SCAN, whole hole": 0.42, "r²SCAN, half a hole": 0.47, "LAK, whole hole": 0.42}, "least": {"r²SCAN, whole hole": 530.27, "r²SCAN, half a hole": 529.83, "LAK, whole hole": 530.14}, "most": {"r²SCAN, whole hole": 532.29, "r²SCAN, half a hole": 532.09, "LAK, whole hole": 532.2}, "mean_by_the_atom's_neighbours,_or_for_a_hydroxyl's_H_by_its_O's": {"In2Zn2 (3 values)": {"r²SCAN, whole hole": 531.57, "r²SCAN, half a hole": 531.28, "LAK, whole hole": 531.58}, "InZn3 (11 values)": {"r²SCAN, whole hole": 531.6, "r²SCAN, half a hole": 531.33, "LAK, whole hole": 531.5}, "Zn4 (9 values)": {"r²SCAN, whole hole": 531.95, "r²SCAN, half a hole": 531.73, "LAK, whole hole": 531.84}}}, "the edge of the most changed O within 4 Å at charge 0, in eV": {"values": 24, "how_many_of_those_are_of_a_form_that": {"is shallow in r²SCAN, and may ionise in a larger cell": 10, "leaves a lasting rearrangement of the film": 3}, "mean": {"r²SCAN, whole hole": 531.57, "r²SCAN, half a hole": 531.27, "LAK, whole hole": 531.49}, "standard_deviation": {"r²SCAN, whole hole": 0.44, "r²SCAN, half a hole": 0.47}, "least": {"r²SCAN, whole hole": 530.42, "r²SCAN, half a hole": 530.08, "LAK, whole hole": 530.36}, "mean_by_the_atom's_neighbours,_or_for_a_hydroxyl's_H_by_its_O's": {"InZn3 (9 values)": {"r²SCAN, whole hole": 531.54, "r²SCAN, half a hole": 531.24, "LAK, whole hole": 531.46}, "Zn4 (8 values)": {"r²SCAN, whole hole": 531.78, "r²SCAN, half a hole": 531.51, "LAK, whole hole": 531.68}}}, "the mean energy of the most changed O within 4 Å at charge +2, in eV": {"values": 25, "how_many_of_those_are_of_a_form_that": {"leaves a lasting rearrangement of the film": 9, "lies over another that a wider search found at its site": 2, "relaxes to another structure in HSE06": 1}, "mean": {"r²SCAN, whole hole": 538.5, "r²SCAN, half a hole": 538.65, "LAK, whole hole": 538.44}, "standard_deviation": {"r²SCAN, whole hole": 0.22, "r²SCAN, half a hole": 0.27, "LAK, whole hole": 0.22}, "least": {"r²SCAN, whole hole": 538.11, "r²SCAN, half a hole": 538.16, "LAK, whole hole": 538.07}, "most": {"r²SCAN, whole hole": 538.95, "r²SCAN, half a hole": 539.15, "LAK, whole hole": 538.88}, "mean_by_the_atom's_neighbours,_or_for_a_hydroxyl's_H_by_its_O's": {"In2Zn2 (3 values)": {"r²SCAN, whole hole": 538.31, "r²SCAN, half a hole": 538.41, "LAK, whole hole": 538.28}, "InZn3 (11 values)": {"r²SCAN, whole hole": 538.5, "r²SCAN, half a hole": 538.64, "LAK, whole hole": 538.45}, "Zn4 (9 values)": {"r²SCAN, whole hole": 538.61, "r²SCAN, half a hole": 538.78, "LAK, whole hole": 538.54}}}, "the mean energy of the most changed O within 4 Å at charge 0, in eV": {"values": 24, "how_many_of_those_are_of_a_form_that": {"is shallow in r²SCAN, and may ionise in a larger cell": 10, "leaves a lasting rearrangement of the film": 3}, "mean": {"r²SCAN, whole hole": 538.48, "r²SCAN, half a hole": 538.59, "LAK, whole hole": 538.43}, "standard_deviation": {"r²SCAN, whole hole": 0.23, "r²SCAN, half a hole": 0.26, "LAK, whole hole": 0.22}, "most": {"r²SCAN, half a hole": 539.04}, "mean_by_the_atom's_neighbours,_or_for_a_hydroxyl's_H_by_its_O's": {"InZn3 (9 values)": {"r²SCAN, whole hole": 538.46, "r²SCAN, half a hole": 538.55, "LAK, whole hole": 538.42}, "Zn4 (8 values)": {"r²SCAN, whole hole": 538.56, "r²SCAN, half a hole": 538.72, "LAK, whole hole": 538.49}}}}